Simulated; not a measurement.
{"material": "amorphous Si₈₆B₁₄ oxynitride with 79% N", "family": "silicate glasses and oxynitrides", "design": {"base": "Si", "second": "B", "second_percent": 14, "third": null, "third_percent": 0, "fourth": null, "fourth_percent": 0, "nitrogen": 79}, "nominal_atomic_percent": {"B": 5.87, "N": 45.86, "O": 12.19, "Si": 36.08}, "method": "One cell of this glass, which learned potentials quenched from the melt and DFT then relaxed. One cell's values scatter about the glass's. Springs kept the hot anions from pairing. So fast a quench leaves more disorder than a real glass has, and the composition may really crystallise or unmix. VASP then calculated the cells in r²SCAN+rVV10 at one k-point, without spin. A learned potential proposes how the ions follow a strain or a field, and directions in which it slides are pinned. That can leave one cell's modulus a fifth too high. The moduli are Voigt's averages, an upper bound. Neighbours are counted within 1.32 times the cation's usual distance to its three nearest anions, and their means are over the cations. The mean bond length averages each kind of bond's median. The formation energy is from the elements' crystals and molecules, with no correction. The electrons' responses are plain r²SCAN's. The spectrum is of independent electrons on a finer mesh, with the empty bands raised by HSE06's shift. Tauc's line is fitted where α is 30,000 to 200,000 per cm, and no gap is given where it ends well below the cells' lowest transitions. The index is at 633 nm, from ε∞ in a finite field, with that spectrum's dispersion.", "check_against_measurements": {"summary": "Against measurements on dense films and bulk glasses of oxides and oxynitrides, this method's mean error, and its root-mean-square error in a change, were: density 1% low and 5% (45 cases); Young's modulus 18% low and 21% (29 cases); index 1% high and 3% (34 cases); dielectric constant κ 3% low and 37% (76 cases); Tauc gap 13% low and 23% (31 cases, and 1 with no value). Over amorphous materials of all sorts, they were 1% high and 2% for 50 bond lengths, and 1% high and 13% for 53 coordination numbers. No formation energy or thermal conductivity was compared.", "properties": {"density": {"bar": "met", "least_change_taken_as_resolved": "12%"}, "Young's modulus": {"bar": "missed, with an error in a change of 21% (23% among films), against a bar of 11% and 64% for predicting no change", "least_change_taken_as_resolved": "26%"}, "refractive index": {"bar": "missed, with an error in a change of 4.1% among films, against a bar of 3.5% and 19% for predicting no change", "least_change_taken_as_resolved": "7%"}, "dielectric constant κ": {"bar": "missed, with an error in a change of 37% (45% among films), against a bar of 15% and 90% for predicting no change", "least_change_taken_as_resolved": "45%"}, "Tauc gap": {"bar": "missed, with an error in a change of 23%, against a bar of 9% and 39% for predicting no change", "least_change_taken_as_resolved": "26%"}, "mean bond length": {"bar": "missed, with an error in a change of 2.7% among films, against a bar of 2% and 22% for predicting no change", "least_change_taken_as_resolved": "4%"}, "mean coordination number": {"bar": "missed, with an error in a change of 13% (15% among films), against a bar of 10% and 69% for predicting no change", "least_change_taken_as_resolved": "17%"}}}, "caution": "Some of these results are doubtful; see the notes after them.", "atoms_in_the_cell": {"B": 5, "N": 45, "O": 12, "Si": 36}, "density_g_per_cm3": 2.825, "youngs_modulus_gpa": 211.203, "mean_coordination": 3.829, "mean_bond_length_angstrom": 1.693, "formation_energy_ev_per_atom": -1.385, "bulk_modulus_gpa": 138.713, "shear_modulus_gpa": 84.736, "failures": [], "structure_from_the_learned_potential": {"cubic_cell_side_angstrom": 10.362, "positions_angstrom": {"B": [[1.046, 0.537, 5.756], [1.279, 3.121, 2.507], [6.177, 5.395, 7.727], [5.889, 3.969, 5.515], [4.966, 4.037, 7.991]], "N": [[3.884, 1.182, 3.8], [9.628, 4.929, 4.266], [8.21, 4.067, 1.945], [2.422, 0.129, 5.44], [5.133, 1.212, 6.5], [4.473, 6.607, 0.86], [5.94, 9.032, 7.018], [7.227, 6.112, 0.323], [3.454, 6.369, 3.62], [4.597, 4.34, 4.867], [5.681, 0.294, 1.791], [6.612, 1.554, 9.395], [10.302, 4.969, 0.24], [9.517, 2.648, 9.113], [1.154, 7.287, 9.189], [9.276, 0.011, 9.103], [8.262, 1.508, 0.953], [9.6, 3.491, 6.291], [0.5, 1.146, 7.002], [8.796, 9.567, 3.285], [0.002, 0.104, 4.906], [1.781, 7.03, 1.371], [0.063, 7.628, 4.413], [6.021, 5.49, 2.848], [2.502, 9.519, 0.237], [2.673, 5.113, 9.754], [5.118, 5.279, 8.708], [1.181, 3.893, 7.81], [1.868, 2.257, 9.743], [9.009, 6.863, 2.146], [8.921, 7.597, 9.308], [6.004, 4.159, 6.97], [1.495, 9.529, 2.893], [2.169, 3.564, 3.305], [5.812, 2.754, 1.941], [8.865, 2.127, 3.755], [6.426, 8.016, 2.447], [10.053, 8.671, 7.109], [7.008, 6.537, 7.693], [4.128, 2.962, 8.384], [10.022, 6.22, 6.892], [4.266, 0.223, 9.012], [3.779, 7.787, 8.728], [6.999, 3.74, 4.617], [0.303, 2.653, 1.614]], "O": [[1.651, 9.737, 8.28], [8.005, 7.78, 5.532], [0.015, 8.986, 0.842], [7.934, 9.142, 0.797], [3.931, 9.029, 3.074], [7.75, 0.53, 5.728], [3.456, 1.532, 1.184], [5.95, 9.786, 4.417], [2.853, 2.738, 5.806], [5.602, 6.817, 5.336], [6.194, 8.342, 9.534], [1.809, 5.045, 5.527]], "Si": [[10.169, 7.307, 8.186], [2.538, 3.557, 8.832], [2.866, 10.1, 3.773], [8.773, 0.555, 4.438], [8.728, 5.462, 1.052], [9.769, 6.338, 3.552], [0.371, 3.111, 10.283], [1.511, 8.781, 1.369], [6.615, 7.548, 6.358], [4.023, 6.212, 9.574], [4.942, 5.867, 4.158], [0.104, 10.121, 7.862], [5.12, 1.528, 8.291], [9.014, 2.533, 2.102], [4.61, 1.582, 2.33], [1.292, 6.014, 10.344], [2.875, 4.048, 4.782], [10.347, 2.656, 7.56], [2.312, 8.553, 9.136], [6.556, 1.481, 0.89], [5.529, 9.374, 2.891], [8.076, 8.416, 2.244], [3.273, 6.642, 2.063], [8.402, 1.445, 9.581], [2.954, 0.784, 10.191], [9.166, 9.053, 10.16], [0.465, 4.783, 6.421], [0.071, 9.232, 3.773], [5.033, 8.993, 8.575], [9.59, 7.586, 5.911], [7.293, 7.144, 9.294], [6.205, 10.341, 5.914], [6.693, 3.955, 2.84], [8.751, 3.583, 4.809], [3.668, 1.39, 5.522], [6.054, 6.562, 1.547]]}}, "structure_relaxed_by_dft": {"cubic_cell_side_angstrom": 10.352, "positions_angstrom": {"B": [[1.049, 0.537, 5.757], [1.302, 3.11, 2.489], [6.179, 5.394, 7.705], [5.881, 3.958, 5.516], [4.974, 4.03, 7.989]], "N": [[3.881, 1.173, 3.794], [9.692, 4.937, 4.369], [8.226, 4.066, 1.979], [2.423, 0.115, 5.439], [5.127, 1.216, 6.484], [4.466, 6.602, 0.857], [5.934, 9.026, 7.005], [7.219, 6.088, 0.328], [3.456, 6.384, 3.624], [4.587, 4.325, 4.865], [5.662, 0.288, 1.777], [6.607, 1.556, 9.386], [10.284, 4.967, 0.236], [9.505, 2.649, 9.104], [1.146, 7.283, 9.178], [9.264, 0.013, 9.105], [8.253, 1.512, 0.956], [9.546, 3.47, 6.297], [0.499, 1.153, 6.996], [8.789, 9.557, 3.292], [0.007, 0.105, 4.907], [1.778, 7.025, 1.369], [0.08, 7.629, 4.414], [6.008, 5.482, 2.85], [2.487, 9.518, 0.224], [2.669, 5.112, 9.741], [5.115, 5.285, 8.683], [1.161, 3.912, 7.78], [1.861, 2.254, 9.704], [8.996, 6.831, 2.176], [8.913, 7.586, 9.316], [6.022, 4.137, 6.972], [1.497, 9.533, 2.885], [2.196, 3.566, 3.282], [5.816, 2.742, 1.949], [8.857, 2.124, 3.758], [6.42, 7.996, 2.451], [10.023, 8.674, 7.115], [7.017, 6.53, 7.683], [4.124, 2.97, 8.379], [10.003, 6.228, 6.873], [4.263, 0.227, 9.0], [3.77, 7.784, 8.718], [6.993, 3.747, 4.611], [0.314, 2.639, 1.605]], "O": [[1.652, 9.727, 8.252], [7.996, 7.786, 5.512], [0.003, 8.976, 0.865], [7.917, 9.123, 0.81], [3.926, 9.018, 3.062], [7.742, 0.54, 5.733], [3.444, 1.528, 1.178], [5.959, 9.781, 4.401], [2.83, 2.717, 5.802], [5.604, 6.796, 5.342], [6.18, 8.322, 9.525], [1.819, 5.044, 5.518]], "Si": [[10.147, 7.297, 8.18], [2.522, 3.574, 8.797], [2.867, 10.077, 3.774], [8.772, 0.554, 4.448], [8.718, 5.45, 1.056], [9.793, 6.326, 3.565], [0.373, 3.115, 10.261], [1.512, 8.778, 1.363], [6.617, 7.541, 6.353], [4.022, 6.211, 9.556], [4.932, 5.857, 4.164], [0.1, 10.122, 7.86], [5.118, 1.533, 8.279], [9.017, 2.523, 2.106], [4.595, 1.582, 2.323], [1.289, 6.01, 10.327], [2.871, 4.033, 4.786], [10.335, 2.665, 7.554], [2.303, 8.545, 9.117], [6.551, 1.47, 0.892], [5.524, 9.359, 2.877], [8.068, 8.397, 2.26], [3.266, 6.63, 2.063], [8.395, 1.451, 9.577], [2.943, 0.792, 10.164], [9.15, 9.046, 10.163], [0.406, 4.79, 6.32], [0.078, 9.229, 3.768], [5.024, 8.985, 8.561], [9.581, 7.6, 5.908], [7.287, 7.128, 9.29], [6.198, 10.336, 5.902], [6.686, 3.951, 2.839], [8.729, 3.575, 4.811], [3.657, 1.377, 5.512], [6.044, 6.549, 1.545]]}}, "notes_on_the_results": {"known_limit": "Over the 6 cells of amorphous Si₈₆B₁₄ oxynitride with 79% N, 2 of the 35 B atoms have only two neighbours. The learned potential's fast quench often leaves such atoms, so boron's coordination here, and the properties that depend on it, needn't be a real glass's."}, "run_times": ["melt and quench on the learned potential PET-MAD-S 1.6 (with VASP's single points, to correct its pressure), 6 runs (98 to 100 atoms): 7,021 to 7,520 s each on 4 vCPUs (AMD EPYC).", "r²SCAN+rVV10 relaxation in VASP, 6 runs (98 to 100 atoms): 229 to 804 s each on 16 vCPUs (AMD EPYC, Intel Xeon).", "r²SCAN response to a field in VASP, 4 runs (100 atoms): 799 to 940 s each on 16 vCPUs (AMD EPYC).", "r²SCAN+rVV10 force constants in VASP, 4 runs (100 atoms): 348 to 524 s each on 16 vCPUs (AMD EPYC, Intel Xeon).", "r²SCAN+rVV10 elastic constants in VASP, 6 runs (98 to 100 atoms): 502 to 745 s each on 16 vCPUs (AMD EPYC, Intel Xeon).", "HSE06 levels in VASP, 4 runs (100 atoms): 111 to 133 s each on 16 vCPUs (AMD EPYC).", "r²SCAN optical spectrum in VASP, 4 runs (100 atoms): 405 to 610 s each on 16 vCPUs (AMD EPYC, Intel Xeon)."]}